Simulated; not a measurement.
{"series": "Light impurities in NiSi, between the sites", "what_changes": "the guest", "about": "These values are gathered from the members' own records, and the series may have further members that aren't given here. A pair of members is compared in the methods that have both. The methods disagree on it if two put it in opposite orders, each by more than any stated margin, and it's otherwise too close to tell if one is within that margin. Signs are counted likewise. A percentage is null where the mean size is within the margin. Agreement between methods doesn't show that they're right.", "quantities": [{"quantity": "the static solution energy from the guest's element, in eV", "methods_and_checks": ["Calculated in VASP, in an ideal crystal, at r²SCAN's structures, which began from learned potentials' searches. The other methods are single points. We found no sound measurement for this sort of guest and host, so these values are unchecked."], "members": [{"member": "H", "note": "The guest's element is taken as H₂ gas.", "r²SCAN": 1.03, "r²SCAN+rVV10": 1.0, "PBEsol": 0.79, "RPBE": 1.1}, {"member": "He", "note": "The guest's element is taken as He gas.", "r²SCAN": 3.97, "r²SCAN+rVV10": 3.96, "PBEsol": 3.69, "RPBE": 3.82}, {"member": "B", "note": "The guest's element is taken as α-rhombohedral B.", "r²SCAN": 2.14, "r²SCAN+rVV10": 2.13, "PBEsol": 1.96, "RPBE": 2.01}, {"member": "C", "note": "The guest's element is taken as diamond, which is not its standard state.", "r²SCAN": 3.14, "r²SCAN+rVV10": 3.17, "PBEsol": 3.15, "RPBE": 2.97}, {"member": "N", "note": "The guest's element is taken as N₂ gas.", "r²SCAN": 1.86, "r²SCAN+rVV10": 1.76, "PBEsol": 1.74, "RPBE": 2.23}, {"member": "O", "note": "The guest's element is taken as O₂ gas.", "r²SCAN": 0.0, "r²SCAN+rVV10": -0.06, "PBEsol": 0.06, "RPBE": 0.35}, {"member": "F", "note": "The guest's element is taken as F₂ gas.", "r²SCAN": 0.55, "r²SCAN+rVV10": 0.53, "PBEsol": 0.85, "RPBE": 0.85}, {"member": "P", "note": "The guest's element is taken as P₂ gas, which is not its standard state. In its lowest form the guest has taken a host atom's site, and pushed that atom out. In the lowest interstitial at least one of the host's atoms has left its own site, which may take a high barrier. The values assume that such an atom stays near, though it may go off altogether and leave the guest with a vacancy. By the quicker settings, the guest in the undisturbed crystal lies about 1.6 eV higher, and would have a higher solution energy, a stronger binding to vacancies and perhaps a lower barrier, by up to that much. Its own record lists a doubt.", "r²SCAN": 1.8, "r²SCAN+rVV10": 1.64, "PBEsol": 1.46, "RPBE": 1.87}, {"member": "S", "note": "The guest's element is taken as S₂ gas, which is not its standard state.", "r²SCAN": 2.96, "r²SCAN+rVV10": 2.81, "PBEsol": 2.47, "RPBE": 2.91}, {"member": "Cl", "note": "The guest's element is taken as Cl₂ gas. In its lowest form the guest has taken a host atom's site, and pushed that atom out. Its own record lists a doubt.", "r²SCAN": 4.66, "r²SCAN+rVV10": 4.57, "PBEsol": 4.54, "RPBE": 4.59}, {"member": "Br", "note": "The guest's element is taken as Br₂ gas, which is not its standard state. In its lowest form the guest has taken a host atom's site, and pushed that atom out. Its own record lists a doubt.", "r²SCAN": 5.49, "r²SCAN+rVV10": 5.37, "PBEsol": 5.14, "RPBE": 5.27}, {"member": "I", "note": "The guest's element is taken as I₂ gas, which is not its standard state. In its lowest form the guest has taken a host atom's site, and pushed that atom out. In the lowest interstitial at least one of the host's atoms has left its own site, which may take a high barrier. The values assume that such an atom stays near, though it may go off altogether and leave the guest with a vacancy. Its own record lists a doubt.", "r²SCAN": 6.89, "r²SCAN+rVV10": 6.71, "PBEsol": 6.23, "RPBE": 6.53}], "agreement": {"margin": 0.03, "all methods": {"on_each_member's_sign": {"agree": 11, "disagree": 1}, "on_each_pair's_order": {"agree": 64, "disagree": 2}}, "r²SCAN+rVV10 against r²SCAN": {"on_each_member's_sign": {"agree": 11, "disagree": 0, "too_close_to_tell": 1}, "on_each_pair's_order": {"agree": 66, "disagree": 0}, "mean_difference": -0.075, "mean_absolute_difference_as_percent_of_the_mean_size": 2.8, "mean_absolute_difference_in_changes_between_members_as_percent_of_their_mean_size": 3.3}, "PBEsol against r²SCAN": {"on_each_member's_sign": {"agree": 11, "disagree": 0, "too_close_to_tell": 1}, "on_each_pair's_order": {"agree": 65, "disagree": 1}, "mean_difference": -0.201, "mean_absolute_difference_as_percent_of_the_mean_size": 9.1, "mean_absolute_difference_in_changes_between_members_as_percent_of_their_mean_size": 12.2}, "RPBE against r²SCAN": {"on_each_member's_sign": {"agree": 11, "disagree": 0, "too_close_to_tell": 1}, "on_each_pair's_order": {"agree": 65, "disagree": 1}, "mean_difference": 0.000833, "mean_absolute_difference_as_percent_of_the_mean_size": 6.7, "mean_absolute_difference_in_changes_between_members_as_percent_of_their_mean_size": 11.3}}}, {"quantity": "the static migration barrier in the easiest direction, in eV", "methods_and_checks": [{"for": ["H"], "about": "Calculated in VASP, in an ideal crystal, at r²SCAN's structures, which began from learned potentials' searches. The other methods are single points. A check against measurements of hydrogen in compounds had too few cases for a verdict."}, {"for": ["He", "F", "P", "S", "Cl", "Br", "I"], "about": "Calculated in VASP, in an ideal crystal, at r²SCAN's structures, which began from learned potentials' searches. The other methods are single points. We found no sound measurement for this sort of guest and host, so these values are unchecked."}, {"for": ["B", "C", "N", "O"], "about": "Calculated in VASP, in an ideal crystal, at r²SCAN's structures, which began from learned potentials' searches. The other methods are single points. A check against measurements of B, C, N or O in compounds had too few cases for a verdict."}], "members": [{"member": "H", "r²SCAN": 0.28, "r²SCAN+rVV10": 0.3, "PBEsol": 0.36, "RPBE": 0.29}, {"member": "He", "note": "With vacancies in equilibrium, r²SCAN has at most about 10^-7 of the guests as interstitials at 400 °C.", "r²SCAN": 0.85, "r²SCAN+rVV10": 0.9, "PBEsol": 1.05, "RPBE": 0.84}, {"member": "B", "note": "With vacancies in equilibrium, r²SCAN has at most about 10^-6 of the guests as interstitials at 400 °C. Its own record lists a doubt.", "r²SCAN": 0.95, "r²SCAN+rVV10": 0.98, "PBEsol": 1.03, "RPBE": 0.78}, {"member": "C", "note": "Its own record lists a doubt.", "r²SCAN": 1.0, "r²SCAN+rVV10": 1.02, "PBEsol": 0.93, "RPBE": 0.87}, {"member": "N", "note": "Its own record lists a doubt.", "r²SCAN": 0.91, "r²SCAN+rVV10": 0.91, "PBEsol": 0.83, "RPBE": 0.74}, {"member": "O", "r²SCAN": 0.52, "r²SCAN+rVV10": 0.51, "PBEsol": 0.44, "RPBE": 0.45}, {"member": "F", "note": "With vacancies in equilibrium, r²SCAN has at most about 10^-6 of the guests as interstitials at 400 °C.", "r²SCAN": 0.69, "r²SCAN+rVV10": 0.66, "PBEsol": 0.48, "RPBE": 0.62}, {"member": "P", "note": "In its lowest form the guest has taken a host atom's site, and pushed that atom out. In the lowest interstitial at least one of the host's atoms has left its own site, which may take a high barrier. The values assume that such an atom stays near, though it may go off altogether and leave the guest with a vacancy. By the quicker settings, the guest in the undisturbed crystal lies about 1.6 eV higher, and would have a higher solution energy, a stronger binding to vacancies and perhaps a lower barrier, by up to that much. With vacancies in equilibrium, r²SCAN has at most about 10^-19 of the guests as interstitials at 400 °C. Its own record lists a doubt.", "r²SCAN": 1.63, "r²SCAN+rVV10": 1.62, "PBEsol": 1.4, "RPBE": 1.45}, {"member": "S", "note": "With vacancies in equilibrium, r²SCAN has at most about 10^-19 of the guests as interstitials at 400 °C. Its own record lists a doubt.", "r²SCAN": 1.45, "r²SCAN+rVV10": 1.46, "PBEsol": 1.37, "RPBE": 1.19}, {"member": "Cl", "note": "In its lowest form the guest has taken a host atom's site, and pushed that atom out. With vacancies in equilibrium, r²SCAN has at most about 10^-17 of the guests as interstitials at 400 °C. Its own record lists a doubt.", "r²SCAN": 1.65, "r²SCAN+rVV10": 1.65, "PBEsol": 1.38, "RPBE": 1.45}, {"member": "Br", "note": "In its lowest form the guest has taken a host atom's site, and pushed that atom out. With vacancies in equilibrium, r²SCAN has at most about 10^-17 of the guests as interstitials at 400 °C. Its own record lists a doubt.", "r²SCAN": 1.95, "r²SCAN+rVV10": 1.99, "PBEsol": 2.06, "RPBE": 1.89}, {"member": "I", "note": "In its lowest form the guest has taken a host atom's site, and pushed that atom out. In the lowest interstitial at least one of the host's atoms has left its own site, which may take a high barrier. The values assume that such an atom stays near, though it may go off altogether and leave the guest with a vacancy. With vacancies in equilibrium, r²SCAN has at most about 10^-20 of the guests as interstitials at 400 °C. Its own record lists a doubt.", "r²SCAN": 2.22, "r²SCAN+rVV10": 2.24, "PBEsol": 2.03, "RPBE": 1.87}], "agreement": {"margin": 0.03, "all methods": {"on_each_member's_sign": {"agree": 12, "disagree": 0}, "on_each_pair's_order": {"agree": 58, "disagree": 4, "too_close_to_tell": 4}}, "r²SCAN+rVV10 against r²SCAN": {"on_each_member's_sign": {"agree": 12, "disagree": 0}, "on_each_pair's_order": {"agree": 64, "disagree": 0, "too_close_to_tell": 2}, "mean_difference": 0.0117, "mean_absolute_difference_as_percent_of_the_mean_size": 1.7, "mean_absolute_difference_in_changes_between_members_as_percent_of_their_mean_size": 3.8}, "PBEsol against r²SCAN": {"on_each_member's_sign": {"agree": 12, "disagree": 0}, "on_each_pair's_order": {"agree": 58, "disagree": 3, "too_close_to_tell": 5}, "mean_difference": -0.0617, "mean_absolute_difference_as_percent_of_the_mean_size": 11.9, "mean_absolute_difference_in_changes_between_members_as_percent_of_their_mean_size": 25.0}, "RPBE against r²SCAN": {"on_each_member's_sign": {"agree": 12, "disagree": 0}, "on_each_pair's_order": {"agree": 61, "disagree": 2, "too_close_to_tell": 3}, "mean_difference": -0.138, "mean_absolute_difference_as_percent_of_the_mean_size": 11.9, "mean_absolute_difference_in_changes_between_members_as_percent_of_their_mean_size": 17.4}}}, {"quantity": "log₁₀ of a lone interstitial's diffusivity in m²/s, in the fastest direction at 400 °C, by transition-state theory with the guest's own vibrations", "methods_and_checks": [{"for": ["H"], "about": "Calculated in VASP, in an ideal crystal, at r²SCAN's structures, which began from learned potentials' searches. The other methods are single points. A check against measurements of hydrogen in compounds had too few cases for a verdict."}, {"for": ["He", "F", "P", "S", "Cl", "Br", "I"], "about": "Calculated in VASP, in an ideal crystal, at r²SCAN's structures, which began from learned potentials' searches. The other methods are single points. We found no sound measurement for this sort of guest and host, so these values are unchecked."}, {"for": ["B", "C", "N", "O"], "about": "Calculated in VASP, in an ideal crystal, at r²SCAN's structures, which began from learned potentials' searches. The other methods are single points. A check against measurements of B, C, N or O in compounds had too few cases for a verdict."}], "members": [{"member": "H", "r²SCAN": -8.4, "r²SCAN+rVV10": -8.5, "PBEsol": -9.0, "RPBE": -8.4}, {"member": "He", "note": "With vacancies in equilibrium, r²SCAN has at most about 10^-7 of the guests as interstitials at 400 °C.", "r²SCAN": -12.1, "r²SCAN+rVV10": -12.5, "PBEsol": -13.6, "RPBE": -12.0}, {"member": "B", "note": "With vacancies in equilibrium, r²SCAN has at most about 10^-6 of the guests as interstitials at 400 °C. Its own record lists a doubt.", "r²SCAN": -13.2, "r²SCAN+rVV10": -13.5, "PBEsol": -13.8, "RPBE": -11.9}, {"member": "C", "note": "Its own record lists a doubt.", "r²SCAN": -13.7, "r²SCAN+rVV10": -13.8, "PBEsol": -13.1, "RPBE": -12.6}, {"member": "N", "note": "Its own record lists a doubt.", "r²SCAN": -13.2, "r²SCAN+rVV10": -13.3, "PBEsol": -12.7, "RPBE": -12.1}, {"member": "O", "r²SCAN": -10.5, "r²SCAN+rVV10": -10.4, "PBEsol": -9.7, "RPBE": -9.8}, {"member": "F", "note": "With vacancies in equilibrium, r²SCAN has at most about 10^-6 of the guests as interstitials at 400 °C.", "r²SCAN": -11.7, "r²SCAN+rVV10": -11.5, "PBEsol": -10.2, "RPBE": -11.2}, {"member": "P", "note": "In its lowest form the guest has taken a host atom's site, and pushed that atom out. In the lowest interstitial at least one of the host's atoms has left its own site, which may take a high barrier. The values assume that such an atom stays near, though it may go off altogether and leave the guest with a vacancy. By the quicker settings, the guest in the undisturbed crystal lies about 1.6 eV higher, and would have a higher solution energy, a stronger binding to vacancies and perhaps a lower barrier, by up to that much. With vacancies in equilibrium, r²SCAN has at most about 10^-19 of the guests as interstitials at 400 °C. Its own record lists a doubt.", "r²SCAN": -19.5, "r²SCAN+rVV10": -19.4, "PBEsol": -17.9, "RPBE": -18.1}, {"member": "S", "note": "With vacancies in equilibrium, r²SCAN has at most about 10^-19 of the guests as interstitials at 400 °C. Its own record lists a doubt.", "r²SCAN": -17.4, "r²SCAN+rVV10": -17.6, "PBEsol": -17.2, "RPBE": -15.9}, {"member": "Cl", "note": "In its lowest form the guest has taken a host atom's site, and pushed that atom out. With vacancies in equilibrium, r²SCAN has at most about 10^-17 of the guests as interstitials at 400 °C. Its own record lists a doubt.", "r²SCAN": -19.0, "r²SCAN+rVV10": -19.0, "PBEsol": -17.3, "RPBE": -17.7}, {"member": "Br", "note": "In its lowest form the guest has taken a host atom's site, and pushed that atom out. With vacancies in equilibrium, r²SCAN has at most about 10^-17 of the guests as interstitials at 400 °C. Its own record lists a doubt.", "r²SCAN": -21.7, "r²SCAN+rVV10": -22.0, "PBEsol": -22.3, "RPBE": -20.9}, {"member": "I", "note": "In its lowest form the guest has taken a host atom's site, and pushed that atom out. In the lowest interstitial at least one of the host's atoms has left its own site, which may take a high barrier. The values assume that such an atom stays near, though it may go off altogether and leave the guest with a vacancy. With vacancies in equilibrium, r²SCAN has at most about 10^-20 of the guests as interstitials at 400 °C. Its own record lists a doubt.", "r²SCAN": -23.4, "r²SCAN+rVV10": -23.5, "PBEsol": -22.0, "RPBE": -20.9}], "agreement": {"margin": 0.3, "all methods": {"on_each_member's_sign": {"agree": 12, "disagree": 0}, "on_each_pair's_order": {"agree": 59, "disagree": 3, "too_close_to_tell": 4}}, "r²SCAN+rVV10 against r²SCAN": {"on_each_member's_sign": {"agree": 12, "disagree": 0}, "on_each_pair's_order": {"agree": 64, "disagree": 0, "too_close_to_tell": 2}, "mean_difference": -0.1, "mean_absolute_difference_as_percent_of_the_mean_size": 1.1, "mean_absolute_difference_in_changes_between_members_as_percent_of_their_mean_size": 3.8}, "PBEsol against r²SCAN": {"on_each_member's_sign": {"agree": 12, "disagree": 0}, "on_each_pair's_order": {"agree": 59, "disagree": 3, "too_close_to_tell": 4}, "mean_difference": 0.417, "mean_absolute_difference_as_percent_of_the_mean_size": 6.3, "mean_absolute_difference_in_changes_between_members_as_percent_of_their_mean_size": 22.2}, "RPBE against r²SCAN": {"on_each_member's_sign": {"agree": 12, "disagree": 0}, "on_each_pair's_order": {"agree": 62, "disagree": 0, "too_close_to_tell": 4}, "mean_difference": 1.02, "mean_absolute_difference_as_percent_of_the_mean_size": 6.7, "mean_absolute_difference_in_changes_between_members_as_percent_of_their_mean_size": 13.8}}}]}